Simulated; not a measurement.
{"fragment": "HMe-amd", "formula": "C4H10N2", "abbreviations": {"HMe-amd": "N,N'-dimethylacetamidine, C4H10N2"}, "face": "Cu(111)", "about": "Part of a network of reactions for the thermal atomic layer deposition of Cu on itself. The slab was cut from the crystal at rev-vdW-DF2's lattice (a = 3.608 Å), and is 6.2 Å thick, with its lowest 50% of atoms held. In rev-vdW-DF2's tests of this slab with Cl, CO and an adatom, a finer k-mesh than the energies' moved an energy of adsorption by up to 0.02 eV (1.4%), a wider cell (where the site was the same) by 0.03 eV (2.2%), and more held layers by 0.04 eV (3.0%), where the percentages are of those energies' mean size.", "method": "Plane-wave PAW DFT. rev-vdW-DF2 made the structures and vibrations, from starts that learned potentials proposed, and r²SCAN+rVV10, optB88-vdW and RPBE are single points on those structures. optB88-vdW is close kin to rev-vdW-DF2, so their agreement shows little, and RPBE has no dispersion, so it binds large fragments too weakly. A star marks what is adsorbed. Each fragment is alone in its cell on a clean face, where a film that grows is crowded and rough. Energies are electronic, with no zero-point energy unless they say so. The slab is Cu64, with its lowest 32 atoms held, in a cell of 0.90 nm² by 25 Å, with a dipole correction. Its k-mesh is 2×2 shifted for structures and 4×4 shifted for energies, which are extrapolated from a Gaussian smearing of 0.2 eV. Each energy had a search for lower electronic states. rev-vdW-DF2's also tested for a magnet, and the other methods have spin only where it found one. Free molecules and solids were relaxed in rev-vdW-DF2 too, in cells and meshes of their own, and each method has one cutoff for them and the slab. Atoms count as bonded within 1.22 times the sum of their covalent radii plus 0.1 Å, and hollows of different stacking aren't told apart. Wavenumbers are with the slab held still, so by the reduced mass the stretch of a bond to one of its atoms is too low, by up to about half where that atom is much the lighter.", "search": "The learned potential PET-MAD relaxed 112 starts, which were made by docking it at random sites. It then tried 96 changes to the lowest. Another learned potential relaxed 144 more starts. DFT relaxed 5 of the proposed structures.", "known_errors": ["Against 9 binding energies of H, O and small molecules on Ru, Rh and Ir, derived from measurements, the mean absolute error was 0.33 eV (29% of the mean size) in rev-vdW-DF2, 0.49 (43%) in r²SCAN+rVV10, 0.33 (29%) in optB88-vdW and 0.29 (25%) in RPBE. In rev-vdW-DF2, all of them were too strong. RPBE's error is mostly that of NH₃ and two alkanes, which it binds too weakly or not at all. In rev-vdW-DF2, 7 differences between them of over 0.2 eV (0.61 on average) were 25% off, and 100% had the right sign. So rev-vdW-DF2 missed our pass mark (0.2 eV and 25%, with differences under 50% off and 85% right in sign). Trends between faces are barely tested. No measured case had a halogen, a precursor or a large ligand, or was on Mo or a compound.", "A random 75 early fragments were searched again, about three times as hard and from another seed. In rev-vdW-DF2 that found a state over 0.1 eV lower (3% of a mean formation energy) in 6 of them, by at most 0.8 eV. The larger ones among them had had about 50 to 65 starts on PET-MAD, where later ones have 112."], "adsorption_energy_eV": {"reaction": "HMe-amd(g) → HMe-amd*", "rev-vdW-DF2": -1.0, "r²SCAN+rVV10": -1.24, "optB88-vdW": -1.09, "RPBE": 0.1, "range": "1.34 eV, 156% of their mean size (0.24 eV without RPBE)", "signs": "differ, but only by RPBE's"}, "formation_energy_eV": {"reaction": "4 CH4(g) + 2 NH3(g) → HMe-amd* + 6 H2(g)", "rev-vdW-DF2": 3.55, "r²SCAN+rVV10": 3.9, "optB88-vdW": 3.4, "RPBE": 5.42, "range": "2.02 eV, 50% of their mean size (0.50 eV without RPBE)", "signs": "agree"}, "desorption": {"about": "Whole, by detailed balance with an ideal gas, assuming that every collision sticks with no barrier, on 15 sites a nm². It may react sooner. The adsorbate's atoms vibrate harmonically on a rigid slab, with imaginary modes and those under 50 cm⁻¹ raised to that, which understates the entropy of what is loosely bound.", "°C": [200, 300, 400], "rev-vdW-DF2_zero_point_change_on_adsorbing_eV": 0.03, "free_energy_of_adsorption_at_10_Pa_eV": {"rev-vdW-DF2": [0.33, 0.6, 0.86], "r²SCAN+rVV10": [0.08, 0.35, 0.61], "optB88-vdW": [0.24, 0.5, 0.77]}, "log10_rate_constant_per_s": {"rev-vdW-DF2": [7.5, 9.1, 10.3], "r²SCAN+rVV10": [4.8, 7.0, 8.4], "optB88-vdW": [6.5, 8.3, 9.6], "range": [2.7, 2.1, 1.9]}, "unbound_at_this_structure_or_too_weakly_bound_for_a_rate_in": ["RPBE"]}, "in_rev-vdW-DF2": {"bonded": "N to 1 Cu", "bonds_to_the_slab_Å": {"N5–Cu(s)": [2.06]}, "own_bonds_Å": {"C1–N5": 1.46, "N5–C6": 1.31, "C6–C7": 1.51, "C6–N11": 1.35, "N11–C13": 1.45}, "bader_charge_e": 0.05, "bader_charges_e": {"C1": 0.32, "N5": -1.11, "C6": 1.07, "C7": 0.02, "N11": -1.14, "C13": 0.36}, "work_function_eV": {"clean": 5.02, "with_it": 3.4}, "d_band_centre_of_the_bonded_atoms_when_clean_eV": -2.44, "largest_move_of_a_slab_atom_Å": 0.29, "wavenumbers_cm-1": "30 39 62 82 100 116 119 147 177 198 247 299 385 498 506 551 595 794 960 1008 1036 1073 1074 1108 1119 1177 1344 1364 1382 1399 1415 1418 1432 1439 1443 1457 1468 1577 2875 2920 2935 2957 2965 2975 3009 3027 3062 3169", "poses_and_their_eV_above_it_on_the_structures_mesh": [["N to 1 Cu", 0.0], ["N to 1 Cu", 0.19], ["N to 1 Cu (×2)", 0.2]], "structure_Å": "C1 0.00 0.00 2.86; H2 -0.13 -0.26 3.93; H3 0.10 -0.94 2.30; H4 0.96 0.54 2.74; N5 -1.13 0.76 2.32; C6 -1.72 1.60 3.13; C7 -1.14 1.99 4.47; H8 -1.53 2.96 4.80; H9 -0.05 2.06 4.41; H10 -1.40 1.25 5.24; N11 -2.90 2.16 2.79; H12 -3.32 1.82 1.91; C13 -3.60 3.24 3.46; H14 -3.91 2.96 4.48; H15 -4.50 3.46 2.87; H16 -3.00 4.16 3.51; Cu(s) -1.35 0.66 0.28"}, "run_times": ["a search for a fragment's poses with the learned potential PET-MAD (80 atoms): 775 s on 16 vCPUs (Intel Xeon).", "relaxations with a learned potential, and not DFT (80 atoms): 24 s on one shared H100.", "rev-vdW-DF2 relaxation of a slab, 6 runs (64 to 80 atoms): 33 to 454 s each on 16 vCPUs (AMD EPYC, Intel Xeon).", "rev-vdW-DF2 single point on a slab, with a search for lower electronic states, 3 runs (64 to 80 atoms): 22 to 346 s each on 16 vCPUs (AMD EPYC).", "r²SCAN+rVV10 single point on a slab, with a search for lower electronic states, 2 runs (64 to 80 atoms): 210 to 459 s each on 16 vCPUs (AMD EPYC, Intel Xeon).", "optB88-vdW single point on a slab, with a search for lower electronic states, 2 runs (64 to 80 atoms): 73 to 303 s each on 16 vCPUs (Intel Xeon).", "RPBE single point on a slab, with a search for lower electronic states, 2 runs (64 to 80 atoms): 50 to 63 s each on 16 vCPUs (AMD EPYC).", "rev-vdW-DF2 force constants of an adsorbate by finite differences in the DFT code, 3 runs (80 atoms): 404 to 663 s each on 16 vCPUs (AMD EPYC, Intel Xeon)."]}